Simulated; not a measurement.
{"formula": "Sc4Ir5Zn", "space_group": "P4/mmm", "property": "electric field gradients and quadrupole couplings", "method": {"name": "r²SCAN", "program": "dft", "known_error": "In our tests on 74 crystals, 83 quadrupole couplings of various elements lay typically 10% from the measured ones, and within 25% four times in five, though small ones can be far off."}, "notes": ["Spin–orbit coupling is left out, which can move the gradients at and beside Ir. In our tests it moved some heavy elements' by next to nothing, and Bi's in Bi₂Se₃ by over half."], "caution": "Some of these results are doubtful; see the notes after them.", "values": {"sites": null}, "structure": {"cell": {"a": 3.187, "c": 15.672}, "sites": [["Sc", "2g", 0, 0, 0.1037], ["Sc", "2g", 0, 0, 0.3109], ["Ir", "1c", 0.5, 0.5, 0], ["Ir", "2h", 0.5, 0.5, 0.2054], ["Ir", "2h", 0.5, 0.5, 0.4099], ["Zn", "1b", 0, 0, 0.5]], "relaxed_in": "r²SCAN", "starting_structure": "a calculated one from the Alexandria database"}, "ground_state": {"method": "r²SCAN", "program": "dft", "energy_above_hull_meV_per_atom": 0, "magnetic_order": "none"}, "notes_on_the_results": {"notes": ["The gradients are for atoms at rest. Vzz is the tensor's principal value of largest size, in 10²¹ V/m², and η its asymmetry. C_Q is the size of eQVzz/h, for ¹⁹¹Ir, which has spin 3/2 and Q = +816 mb (Stone, IAEA, INDC(NDS)-0833, 2021). A site's number counts its element's sites in the structure's order. None is given as a value, since a gradient at Ir didn't settle.", "The gradient at Ir1 didn't settle, since its Vzz of about +0.16 changes by 0.05 on a coarser mesh of k-points.", "At Ir2, Vzz = +0.77 along c and η = 0, so ¹⁹¹Ir has C_Q = 15.2 MHz and its NQR line at 7.61 MHz. A coarser mesh of k-points changes it by 6%.", "At Ir3, Vzz = −9.82 along c (towards a neighbouring Ir) and η = 0, so ¹⁹¹Ir has C_Q = 194 MHz and its NQR line at 96.8 MHz.", "By Löwdin's projections, Ir2's d orbitals hold 8.12 electrons, and dxy + dx²−y² − (dxz + dyz)/2 − dz² is 0.00, with z along the axis of Vzz; Ir3's d orbitals hold 8.26 electrons, and dxy + dx²−y² − (dxz + dyz)/2 − dz² is −0.02, with z along the axis of Vzz. These counts move charge from anions to cations, so they compare only between sites with like neighbours, and to about 0.03 electron. A positive imbalance makes Vzz more positive, but uneven p orbitals, which aren't counted, often outweigh it.", "Vzz at other sites: Sc1 −0.05, Sc2 +0.29, Zn −0.79.", "At another element's site that isn't called unsure, a coarser mesh of k-points may change the gradient by up to a quarter, or by 0.04 × 10²¹ V/m² where it is small."]}, "run_times": {"this_property": ["r²SCAN single point with electric field gradients (10 atoms, 2,592 k-points, 800 eV cutoff): 45 s on 16 vCPUs (AMD EPYC).", "r²SCAN single point with electric field gradients (10 atoms, 1,176 k-points, 800 eV cutoff): 2.0 min on 4 vCPUs (AMD EPYC).", "r²SCAN single point (10 atoms, 576 k-points): 28 s on 4 vCPUs (AMD EPYC).", "Together these used 22 vCPU-minutes."]}}